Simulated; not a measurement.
{"formula": "YbPu(BO3)2", "space_group": "R-3", "property": "relaxed structure and formation energy", "method": {"name": "r²SCAN", "program": "dft", "known_error": "On compounds of Pa to Cm in our tests, with or without rVV10, it missed over 50 measured formation enthalpies by 0.07 to 0.08 eV per atom and 147 volumes by 2.2% on average."}, "notes": ["The values with spin–orbit coupling rest on a further run, with no atom moved and the spins started along c. All the others leave it out. With Pa to Cm we haven't tested the coupling's effect on the formation energy against measurement, and it can differ much between functionals and between programs.", "The hull is built from a list of measured and predicted phases of these elements, in the same method. Most of those were relaxed by a learned potential and then loosely by DFT, which in a few left the potential's cell as it was.", "In our tests the cohesive energies of Th to Cm missed by up to 1 eV per atom.", "The density takes Pu's mass number as 244.", "Our list of phases has no other structure of this formula, so none was compared.", "r²SCAN binds trivalent Yb too weakly, by about 0.6 eV for each Yb atom beyond its usual error, and divalent YbCl₂ by 0.4, in our tests against measurement. It also puts Yb's filled 4f levels too high, which narrows the gap of a compound of divalent Yb or closes it.", "A partly filled 5f shell has several states in r²SCAN, and a calculation can end in one that is up to 0.1 eV per atom above the lowest, with another gap and another ranking of the magnetic orders.", "The moments on plutonium are the spins alone, without the orbital moment, which opposes the spin and is usually as large or larger. The real moments on plutonium, and their order, may be quite different, or they may vanish. With five 5f electrons plutonium's real moment is about 1 μB at most, and with six it is zero, so a larger spin here doesn't mean a larger real moment.", "Plutonium has no stable isotope, so this crystal is radioactive.", "r²SCAN can give a metal moments that are too large, or that the real one lacks, and can choose the wrong order."], "caution": "Some of these results are doubtful; see the notes after them.", "values": {"formation_energy_eV_per_atom": -3.143, "energy_above_hull_meV_per_atom": 6, "cohesive_energy_eV_per_atom": 6.61, "band_gap_eV": 0.0, "states_at_fermi_level_per_eV_per_atom": 0.85, "unenhanced_sommerfeld_coefficient_mJ_per_K2_per_mol_of_atoms": 2.01, "density_g_per_cm3": 7.22, "volume_Å3_per_atom": 12.29, "magnetic_order": "ferrimagnetic", "kind_of_order_is_decided_in_this_method": true, "net_moment_μB_per_formula_unit": 4.0, "formation_energy_with_spin_orbit_eV_per_atom": -3.142, "band_gap_with_spin_orbit_eV": 0.0, "states_at_fermi_level_with_spin_orbit_per_eV_per_atom": 1.03, "dimensions_of_bonding": 3, "is_polar": false, "nearest_neighbours_Å": {"B–O": 1.38, "Yb–O": 2.29, "Pu–O": 2.34}, "neighbours": {"Yb": "6 O at 2.29 Å [YbO₆ octahedron, angles 87 to 93°]", "Pu": "6 O at 2.34 Å [PuO₆ octahedron, angles 85 to 95°]", "B": "3 O at 1.38 Å", "O": "1 B at 1.38 Å, 1 Yb at 2.29 Å and 1 Pu at 2.34 Å"}, "lowest_mixture_of_other_formulas": [{"formula": "PuBO3", "space_group": "Cmcm", "share_of_atoms": 0.5, "formation_energy_eV_per_atom": -3.146, "structure_is_from": "OQMD"}, {"formula": "YbBO3", "space_group": "C2/c", "share_of_atoms": 0.5, "formation_energy_eV_per_atom": -3.151, "structure_is_by_analogy": true}], "energy_above_that_mixture_meV_per_atom": 6}, "structure": {"cell": {"a": 4.991, "c": 17.094}, "sites": [["Yb", "3a", 0, 0, 0], ["Pu", "3b", 0, 0, 0.5], ["B", "6c", 0, 0, 0.2527], ["O", "18f", -0.0017, 0.2752, 0.2521]], "relaxed_in": "r²SCAN", "before_relaxation": {"source": "a calculated one from the Alexandria database", "space_group": "R-3", "cell": {"a": 5.019, "c": 16.801}, "sites": [["Yb", "3a", 0, 0, 0], ["Pu", "3b", 0, 0, 0.5], ["B", "6c", 0, 0, 0.2477], ["O", "18f", 0.0109, 0.2816, 0.2477]]}}, "notes_on_the_results": {"notes": ["DFT reaches this structure both by itself and after a learned potential has taken the relaxation's first steps. No distortion of lower symmetry was looked for, except any that an order of spins or orbitals brings, so the crystal may be unstable against one.", "The states at the Fermi level are averaged over about 0.1 eV. Its bands overlap so little that this average may be what gives it most of them, so they and the Sommerfeld coefficient are only rough.", "Through its 6 O, Yb shares corners with 6 Pu and 6 B. Through its 6 O, Pu shares corners with 6 Yb and 6 B. Through its 3 O, B shares corners with 3 Yb and 3 Pu.", "The formation energy is relative to fcc Yb, distorted δ-Pu (not its usual form, antiferromagnetic in r²SCAN, unlike the real metal), α-rhombohedral B and O₂ molecules.", "The relaxed crystal is itself among the listed phases, one from Alexandria.", "Any gap is under 0.05 eV, as the valence and conduction bands touch or nearly do. r²SCAN puts the filled 5f levels of plutonium too high and the empty ones too low, which can close a gap, and then makes its magnetic order unreliable. Such salts are usually insulators, so the real crystal may well have a gap.", "Spin–orbit coupling's change in the states at the Fermi level is so large that it may come from a sharp peak in the density of states, and is then unreliable."]}, "run_times": {"relaxation_and_ground_state": ["The learned potential PET-OMat, first guess at the structure, which DFT may not use (10 atoms): 11 s on 4 vCPUs (Intel Xeon).", "r²SCAN single point, 7 runs (10 atoms, spin-polarised): from 2.1 min (245 k-points, light settings) to 12 min (256 k-points, light settings) on 4 vCPUs (Intel Xeon), summing to 44 min.", "r²SCAN single point, 13 runs (spin-polarised): from 60 s (10 atoms, 196 k-points, light settings) to 36 min (40 atoms, 64 k-points, light settings) on 16 vCPUs (Intel Xeon), summing to 2.5 h.", "r²SCAN relaxation, 4 runs (10 atoms, spin-polarised): from 2.6 min (162 k-points, 8 steps) to 4.9 min (700 k-points, 6 steps) on 16 vCPUs (Intel Xeon), summing to 13 min.", "r²SCAN relaxation, 2 runs (spin-polarised): 16 min (10 atoms, 360 k-points, 11 steps) and 59 min (20 atoms, 350 k-points, 8 steps) on 32 vCPUs (Intel Xeon).", "r²SCAN single point, with its SCF unconverged (10 atoms, 242 k-points, spin-polarised, light settings): 3.9 min on 4 vCPUs (Intel Xeon).", "r²SCAN single point, with its SCF unconverged (20 atoms, 128 k-points, spin-polarised, light settings): 18 min on 16 vCPUs (Intel Xeon).", "r²SCAN relaxation, with its SCF unconverged, 2 runs (spin-polarised): 2.5 min (10 atoms, 360 k-points) and 6.3 min (20 atoms, 350 k-points) on 16 vCPUs (Intel Xeon).", "r²SCAN single point with band energies, 5 runs (10 atoms, 700 k-points, spin-polarised): from 98 s to 5.8 min (both of those: bands at 353 k-points) on 16 vCPUs (Intel Xeon), summing to 21 min.", "r²SCAN single point with density of states (10 atoms, 196 k-points, 1,568-point k-mesh for the density of states, spin-polarised): 59 s on 16 vCPUs (Intel Xeon).", "r²SCAN+SOC single point with density of states (10 atoms, 196 k-points, 1,568-point k-mesh for the density of states): 8.4 min on 16 vCPUs (Intel Xeon).", "Together these used 102 vCPU-hours."]}}